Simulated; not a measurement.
{"formula": "GaAl7N8", "space_group": "Cm", "property": "a dopant's or impurity's charge states, levels and formation energy", "of": {"defect": "Y on Al's site", "site": ["Al", "2a", 0.5827, 0, 0.666]}, "series": ["Guests on Al's site in GaAl7N8 (Cm)", "Y on Al's site in different crystals"], "results": {"r²SCAN": {"method": {"name": "r²SCAN supercell at one k-point, searched from several starting structures in PBEsol, corrected for its size, and set against HSE06's band edges, with the energies of the states that are stable or nearly so from a larger supercell of 128 atoms", "program": "VASP 6.6.1 for the supercells and the alignment of the band edges, and our DFT code for the host's permittivities, gap in HSE06 and competing phases, with our own scripts for the search, the relaxations and the size correction", "known_error": "As it's run here, against 16 measured levels of s and p elements on a site (12 in Si or Ge), this method was 0.09 eV off on average, or 7% of the gap (34% at worst), where guessing mid-gap is 31% off. That passed our mark. It gave no value for 2 more. The tests of the method as it's run here weren't blind: the calculation, and our rules for which values count, were refined after results on those cases had been seen, though nothing was fitted to them. Localised holes have come out as much as 0.8 eV too deep, which for Zn in Ga₂O₃ was 108% of the measured depth. Formation energies were checked only for 8 interstitial 3d metals in Si, and were 0.43 eV (16%) from measured ones on average, and mostly too low.", "formation_energies": "They are VASP's, all lowered by 0.04 eV, which is our DFT code's difference from it on single points at a charge of 0, each with its own elements. That is because VASP's PAW files here are lighter."}, "values": {"host_band_gap_in_HSE06_eV": 5.23, "stable_charges": [1, 0], "further_charges_may_be_stable": true, "transition_levels": [{"charges": "+1/0", "rests_on": "the carrier's orbital in the distorted cell without it, which avoids self-interaction", "above_valence_band_eV": 0.41, "below_conduction_band_eV": 4.82, "kind": "hole localised at the defect"}], "formation_energy_with_fermi_level_at_valence_band_top_eV": {"+1": 1.7, "0": 2.11, "-1": 7.94}, "formation_energy_with_fermi_level_in_mid_gap_eV": null, "growth_for_these_energies": {"favours_the_defect": "most", "chemical_potentials_from_elements_at_0_K_eV": {"Y": -2.62, "Al": -1.96}, "in_equilibrium_with": ["solid AlN from the Materials Project", "solid YN from the Materials Project"]}, "unpaired_electrons": {"+1": 1, "0": 0}, "capture_of_a_carrier": {"charge_before": 1, "captures": "electron", "zero_phonon_line_eV": 4.82, "relaxation_energy_eV": 0.64, "mean_phonon_energy_meV": 72, "huang_rhys_factor": 8.8, "classical_barrier_to_nonradiative_capture_eV": 6.9, "emission_peak_if_radiative_eV": 4.19, "emission_width_at_300_K_eV": 0.54}}, "bader_charges": {"method": "Bader's partition of r²SCAN's density in our DFT code, on VASP's structures and spins, in units of e. They are usually much smaller than formal charges.", "by_the_cell's_charge": {"0": {"guest": 1.97, "atom_that_it_replaces": 2.5, "nearest_neighbours": [{"element": "N", "count": 4, "mean_charge": -2.31, "in_the_perfect_crystal": -2.45}]}}}, "second_code": {"method": "Our DFT code repeated the stable states in r²SCAN as single points on VASP's structures and spins, with its own PAW files and its own energies of the elements. It then searched each for a lower electronic state, with the spin free and the atoms held. The structures, the band edges, any change in a larger supercell and any hydrogen-like estimate are taken from the first calculation, so those aren't checked. For a localised carrier only the closed shell at its structure was repeated, since its energy is taken from that.", "levels_above_valence_band": {"(+1/0)": {"VASP_eV": 0.41, "dft_eV": 0.4, "difference_as_percent_of_the_gap": -0.2}}, "search_by_charge": {"0": "It found no state more than 0.05 eV lower."}}}, "HSE06": {"method": {"name": "HSE06 supercell at one k-point, with the atoms relaxed from where r²SCAN left them after a search in PBEsol, and corrected for its size, with r²SCAN's changes of energy in a larger supercell of 128 atoms", "program": "Our DFT code, after the semilocal runs in VASP 6.6.1, with our own scripts for the search, the relaxations and the size correction", "known_error": "As it's run here, against 18 measured levels of s and p elements on a site (13 in Si or Ge), this method was 0.08 eV off on average, or 9% of the gap (36% at worst), and mostly too high, where guessing mid-gap is 32% off. That passed our mark. The tests of the method as it's run here weren't blind: the calculation, and our rules for which values count, were refined after results on those cases had been seen, though nothing was fitted to them. It usually binds a localised hole less deeply than the study in r²SCAN does."}, "values": {"stable_charges": null, "transition_levels": null}}, "DD-RSH-CAM": {"method": {"name": "DD-RSH-CAM supercell at one k-point, with the atoms relaxed from where r²SCAN left them after a search in PBEsol, and corrected for its size, with r²SCAN's changes of energy in a larger supercell of 128 atoms", "program": "Our DFT code, after the semilocal runs in VASP 6.6.1, with our own scripts for the search, the relaxations and the size correction", "known_error": "As it's run here, against 16 measured levels of s and p elements on a site (13 in Si or Ge), this method was 0.10 eV off on average, or 10% of the gap (42% at worst), and mostly too high, where guessing mid-gap is 31% off. That passed our mark. It gave no value for 2 more. The tests of the method as it's run here weren't blind: the calculation, and our rules for which values count, were refined after results on those cases had been seen, though nothing was fitted to them. Localised holes have come out over 1 eV too deep, which for Li in MgO is over 150% of the measured depth."}, "values": {"host_band_gap_eV": 5.99, "stable_charges": [1, 0], "further_charges_may_be_stable": true, "transition_levels": [{"charges": "+1/0", "above_valence_band_eV": 0.71, "below_conduction_band_eV": 5.28}]}}}, "explaining_quantities": {"about": "These are for the first supercell, and the charges that came out stable, except those whose energy is only an estimate. Each functional relaxes from the last one's structure, and stops once it's predicted to gain under 8 meV more (16 in r²SCAN, after its first step), so distances may be a few hundredths of an Å off its own minimum, or still the last one's. One k-point can split bonds that should be equal, by as much as 6% for a soft centre in a narrow gap, and so a splitting of that size doesn't show a real distortion. A guest's move off its site may be false too. Orbitals are Kohn–Sham ones at the supercell's one k-point, which misses the band edges, and count from that functional's own valence-band top with no correction for the cell's charge, so they aren't transition levels. The nearest atoms needn't all be bonded.", "host_band_edges_on_r²SCAN's_structure_with_the_mean_potentials_aligned": {"r²SCAN": {"valence_band_top_eV": 0.0, "conduction_band_bottom_eV": 4.48}, "HSE06": {"valence_band_top_eV": -0.63, "conduction_band_bottom_eV": 4.59}}, "host_static_permittivity_in_r²SCAN_principal_values": [8.0, 8.0, 9.3], "r²SCAN": {"moments_and_shares": "within VASP's atomic spheres", "nearest_atoms_of_the_replaced_atom_Å": {"N": [1.89, 1.89, 1.89, 1.91]}, "by_charge": {"+1": {"nearest_atoms_Å": {"N": [2.14, 2.15, 2.2, 2.21]}, "guest_off_its_site_Å": 0.16, "largest_move_of_a_host_atom_Å": 0.44, "percent_of_the_trapped_carrier_on_the_guest": 24}, "0": {"nearest_atoms_Å": {"N": [2.16, 2.17, 2.17, 2.22]}, "guest_off_its_site_Å": 0.06, "largest_move_of_a_host_atom_Å": 0.3, "the_cell's_moment_μB": 0, "highest_filled_orbital": {"eV": -0.13, "percent_on_the_guest": 11}, "lowest_empty_orbital": {"eV": 5.35, "percent_on_the_guest": 7}}}}, "HSE06": {"moments_and_shares": "Hirshfeld's and Voronoi's, in our DFT code", "nearest_atoms_of_the_replaced_atom_Å": {"N": [1.89, 1.89, 1.89, 1.91]}, "by_charge": {"0": {"is_settled": false, "nearest_atoms_Å": {"N": [2.15, 2.16, 2.16, 2.21]}, "guest_off_its_site_Å": 0.06, "largest_move_of_a_host_atom_Å": 0.28, "the_cell's_moment_μB": 0, "highest_filled_orbital": {"eV": -0.17, "percent_on_the_guest": 2}, "lowest_empty_orbital": {"eV": 6.13, "percent_on_the_guest": 3}}}}, "DD-RSH-CAM": {"moments_and_shares": "Hirshfeld's and Voronoi's, in our DFT code", "nearest_atoms_of_the_replaced_atom_Å": {"N": [1.89, 1.89, 1.89, 1.91]}, "by_charge": {"+1": {"nearest_atoms_Å": {"N": [2.13, 2.13, 2.21, 2.21]}, "guest_off_its_site_Å": 0.15, "largest_move_of_a_host_atom_Å": 0.44, "the_cell's_moment_μB": 1, "moment_on_the_guest_μB": 0.09, "highest_filled_orbital": {"eV": -0.25, "percent_on_the_guest": 1}, "lowest_empty_orbital": {"eV": 2.19, "percent_on_the_guest": 10}}, "0": {"nearest_atoms_Å": {"N": [2.15, 2.16, 2.16, 2.21]}, "guest_off_its_site_Å": 0.06, "largest_move_of_a_host_atom_Å": 0.28, "the_cell's_moment_μB": 0, "highest_filled_orbital": {"eV": -0.19, "percent_on_the_guest": 2}, "lowest_empty_orbital": {"eV": 6.97, "percent_on_the_guest": 2}}}}}, "structure": {"host": {"relaxed_in": "r²SCAN", "relaxed_by": "our DFT code", "cell": {"a": 10.019, "b": 6.231, "c": 7.364, "beta": 132.87}, "sites": [["Ga", "2a", 0, 0, 0], ["Al", "2a", 0.0854, 0, 0.6667], ["Al", "2a", 0.5012, 0, 0.0005], ["Al", "2a", 0.5827, 0, 0.666], ["Al", "4b", 0.2511, 0.2502, 0.5008], ["Al", "4b", 0.3348, 0.2494, 0.1681], ["N", "2a", 0.3109, 0, 0.0007], ["N", "2a", 0.3929, 0, 0.6667], ["N", "2a", 0.8052, 0, 1], ["N", "2a", 0.8928, 0, 0.6602], ["N", "4b", 0.0613, 0.2506, 0.5008], ["N", "4b", 0.1471, 0.2548, 0.1709]], "starting_structure": "an ordered model of a disordered alloy, made by putting other elements into a structure from the Materials Project or the Crystallography Open Database and relaxing it with the learned potential PET-OMat"}, "defect_in_r²SCAN": {"supercell_vectors_Å": [[-5.009, -6.231, -5.396], [5.009, -6.231, 5.396], [-5.01, -6.231, 5.398]], "the_16_nearest_atoms_from_the_guest_by_charge_Å": {"+1": [["N", 0.49, 0.1, 2.08], ["N", 0.56, 1.85, -0.95], ["N", 0.63, -1.83, -1.04], ["N", -2.21, 0.09, 0.06], ["N", 2.91, 0.08, 0.01], ["Ga", 2.42, 0.09, 1.92], ["Al", 2.43, 1.71, -0.88], ["Al", 2.54, -1.54, -0.88], ["Al", -0.14, -1.52, -2.76], ["Al", -0.13, -3.15, 0.09], ["Al", -0.12, 1.7, -2.68], ["Al", -2.7, -1.48, -0.85], ["Al", -0.12, -1.48, 2.84], ["Al", -2.67, 1.66, -0.85], ["Al", -2.67, 0.09, 1.88], ["Al", -0.1, 3.26, 0.05]], "0": [["N", 0.58, 0.0, 2.08], ["N", 0.65, 1.79, -1.04], ["N", 0.65, -1.79, -1.04], ["N", -2.22, 0.0, 0.01], ["N", 3.0, 0.0, -0.04], ["Ga", 2.49, 0.0, 1.86], ["Al", 2.5, -1.61, -0.93], ["Al", 2.5, 1.62, -0.93], ["Al", -0.03, 3.18, -0.02], ["Al", -0.03, -3.18, -0.02], ["Al", -0.05, -1.61, -2.74], ["Al", -0.05, 1.61, -2.74], ["Al", -2.63, 1.58, -0.91], ["Al", -2.63, -1.57, -0.91], ["Al", -2.63, 0.0, 1.83], ["Al", -0.05, -1.58, 2.79]]}}}, "notes": {"on all the methods": ["Charges from +1 to −2 were calculated, in a supercell of 64 atoms whose images lie 9.6 Å apart. There, at one mean-value k-point, away from Γ, VASP relaxed 105 defect structures with PBEsol, and then, with r²SCAN, the best at each charge that the defect held. A relaxation stops, often at its first step in the second functional, once it is predicted to gain under 4 meV more in the first or 8 meV in the second (16 after its first step), and that gain is counted. One that runs out of steps may have up to 50 meV left. The size correction (after Kumagai and Oba) uses a static permittivity of 8.0 to 9.3 by axis. Of the structures in PBEsol, 4 began from random distortions on the reported site, at a charge of 0. Where PBEsol left other forms near the best there, the lowest few were relaxed in r²SCAN too. Last, one in PBEsol began from the best structure of a nearby charge. That stage found no clearly lower state that is counted. Each of three sites of Al had its own search through the charges. The numbers here are for the site Al3, on which the defect costs least in r²SCAN, to within 0.1 eV, in mid-gap. Of the five sites that Al has, only three were calculated.", "An electron that might trap itself beside it wasn't sought.", "An element's sites are numbered in the order in which the structure lists them.", "Every value leaves out spin–orbit coupling, which in r²SCAN hardly changes the host's gap.", "The host was relaxed with its symmetry kept. On a coarser k-mesh that both codes took, VASP's gap with the supercell's PAW files differs from our DFT code's in HSE06 by −0.008 eV (−0.2%), and in DD-RSH-CAM by −0.045 eV (−0.7%). The conduction-band bottom is set by our DFT code's gap, so depths below it from VASP's cells would change by as much against VASP's own.", "DD-RSH-CAM's share of exact exchange comes from the electronic permittivity in r²SCAN, and wasn't made self-consistent. Fitted to the screening in the random-phase approximation on r²SCAN's bands, its inverse range is 1.44 Å⁻¹.", "The search can still miss a lower structure. In 91 settled defects of a random sample, twelve further random starting structures at each charge that they held lowered the least energy at some Fermi level by over 0.1 eV in 11, in r²SCAN's first supercell. The median of those falls was 0.4 eV (17% of the gap), and the largest 1.9 eV. Counting unstable charges too, 27 of 424 states fell by over 0.1 eV. This record's values include no such further random structures.", "To scale any error here, 0.1 eV is 1.9% of this crystal's gap in HSE06. The tests and other runs of ours that the methods' notes cite mostly used earlier builds of the programs."], "on r²SCAN": ["Aligned by the mean electrostatic potential, HSE06's valence-band top lies 0.63 eV below r²SCAN's, and its conduction-band bottom 0.11 eV above r²SCAN's, whose gap is 4.48 eV with the supercell's settings. Unless it is said below, a deep level stays put while those edges move, so its depth changes by that edge's shift.", "With r²SCAN, VASP also relaxed the states that are stable or nearly so in a larger supercell, of 128 atoms whose images lie 11.8 Å apart, and corrected them likewise. That changed their energies by +0.01 eV at +1 with the hole trapped and +0.07 eV at 0. The results include those changes, while the structures and the relaxation that follows a capture are the first cell's. Any other charge takes the change of the nearest one that was repeated without a trapped carrier. Counting from the valence-band top, the first cell alone gave (+1/0) at 0.35 eV.", "At the level (+1/0) the hole is localised on and around one N (one with 3 Al and 1 Y neighbours). Its energy is taken from the orbital that it empties, in the distorted cell with that orbital filled, since r²SCAN would spread it out, and moves with the valence-band top from r²SCAN to HSE06.", "At a charge of 0, it has 4 N at 2.16 to 2.22 Å, where Al had 4 N at 1.89 Å. At a charge of +1 the defect has the localised hole. 48% of its orbital is on one N, with 24% on one Y and 6% on another N nearby. The first N's 3 bonds to Al, of 1.85 Å, lengthen by between 0.05 and 0.08 Å, and its bond to Y, of 2.17 Å, lengthens by 0.03 Å.", "These energies put the crystal 2 meV per atom above its competing phases of other formulas, which is within the functional's error, so it is taken as level with them, which narrows the chemical potentials' range or fixes them.", "At a charge of +1 the defect can capture an electron from the conduction-band bottom, which frees 4.82 eV. The atoms then move, by 1.6 amu^½ Å in mass-weighted distance, and give 0.64 eV to phonons, so the emission peaks at 4.19 eV. Of that relaxation, 0.22 eV is the correction for the cell's size, mostly for the ions' polarisation beyond it. The motion and its forces are only those within the cell. By the forces that set off that motion, the phonons' mean energy is 72 meV, and so the Huang–Rhys factor is 8.8. That makes the band 0.50 eV wide at half its height in the cold, and 0.54 eV at 300 K. The two states' parabolas cross 6.9 eV up, which is the classical barrier to capture without light. Any error in HSE06's gap passes into these energies. Stiff modes rule the phonons' mean energy, so the Huang–Rhys factor is a lower bound. In our tests of an earlier version of this method in GaN, emission peaks were 0.15 to 0.9 eV too low, or 4 to 26% of its gap.", "The search stops at a charge of +1, though the defect may have more electrons to lose. So a level may be missing, and the formation energy too high where the Fermi level is low. Runs beyond it were made, but some didn't settle or moved atoms too far out for this cell.", "The levels on the other sites are only for information, and are from r²SCAN's energies in the first supercell, counted from HSE06's valence-band top. On Al5 it costs 0.02 eV more in mid-gap, and has (+1/0) at 0.41 eV. On Al4 it costs 0.10 eV more in mid-gap, and has (+1/0) at 0.40 eV.", "These numbers aren't settled, and are only for information. In mid-gap the formation energy came out at 2.11 eV.", "With the Fermi level at the valence-band top, the formation energy is 13.82 eV at a charge of −2. By these runs that charge is never stable, and in a larger cell the defect may not keep it.", "N₂ is taken as no richer than at 1000 K and 1 bar, and all else is at 0 K.", "The supercell's shape and volume were held, and the strain around this Y reaches its images, so the formation energies may be too high or too low.", "Where Y has a partly filled d shell, its levels are less sure, since r²SCAN misplaces such a shell. HSE06 often makes so wide a gap too narrow, by a few tenths of an eV or, in the widest, by over 2 eV, so levels may lie further from one edge or both than is given, and one just inside the true gap may be missed. The edges' error also passes into the formation energies of charged states, and of those with a shallow or localised carrier.", "The chemical potentials rest on energies at 0 K in r²SCAN, by our DFT code, of the elements, the host and any competing phases, each relaxed within its symmetry and searched for lower magnetic states in small cells. Those phases were picked from lists of known and predicted crystals by earlier calculations and learned potentials' estimates, so one may have been missed. Unmeasured cells that seem to be only the host with a little of the guest weren't counted.", "The formation energy depends only on the difference between the two chemical potentials, and other pairs may give the same.", "Only the nearest neighbours are listed, so longer bonds may be left out."], "on HSE06": ["Our DFT code then relaxed the perfect cell and five of the defect's structures in HSE06, on the same lattice. The perfect cell's atoms moved by up to 0.01 Å, which gained 0.01 eV, and the defect's structures were given the same moves beforehand. The valence-band top and the gap of 5.23 eV are HSE06's by our DFT code for the crystal's own cell, whose atoms were relaxed likewise, but on a k-mesh and with its symmetry kept. That hardly changed the gap.", "At each structure's end our DFT code searched for a lower electronic state, with the net spin free. The atoms were held in that search, so it can miss a state that is lower only once they have moved. For the states that count it found none more than 0.03 eV lower.", "With r²SCAN, VASP also relaxed the states that are stable or nearly so in a larger supercell, of 128 atoms whose images lie 11.8 Å apart, and corrected them likewise. That changed their energies by +0.01 eV at +1 and +0.07 eV at 0. HSE06 wasn't run in that cell, and its energies at those charges are given the same changes. Any other charge takes the change of the nearest one that was repeated without a trapped carrier. Where its own hole is spread and not trapped, that state takes the change of the one without it.", "Its levels in HSE06 aren't settled, since the study in r²SCAN, with self-interaction taken out, traps a hole on it, and the hybrid binds it less than that study does, and by under 0.6 eV if at all, starting from a structure from that study.", "Counting from the valence-band top, the study from r²SCAN's energies, in the same gap, has (+1/0) at 0.41 eV. That study's energy at a charge of +1 isn't plain r²SCAN's, whose self-interaction tends to spread a carrier. The trapped hole's energy is taken from its orbital, as calculated in the same structure without that carrier.", "These further numbers aren't settled. By HSE06's own states, at +1, 0, −1 and −2, (+1/0) lies 0.13 eV above the valence-band top."], "on DD-RSH-CAM": ["Our DFT code then relaxed the perfect cell and five of the defect's structures in DD-RSH-CAM, on the same lattice. The perfect cell's atoms moved by up to 0.01 Å, which gained 0.00 eV, and the defect's structures were given the same moves beforehand. The valence-band top and the gap of 5.99 eV are DD-RSH-CAM's by our DFT code for the crystal's own cell, whose atoms were relaxed likewise, but on a k-mesh and with its symmetry kept. That hardly changed the gap. DD-RSH-CAM's share of exact exchange falls from 100% at short range to 23% at long range, which is the inverse of the crystal's electronic permittivity, and is half way between at 0.3 Å.", "At each structure's end our DFT code searched for a lower electronic state, with the net spin free. The atoms were held in that search, so it can miss a state that is lower only once they have moved. For the states that count it found none more than 0.03 eV lower.", "With r²SCAN, VASP also relaxed the states that are stable or nearly so in a larger supercell, of 128 atoms whose images lie 11.8 Å apart, and corrected them likewise. That changed their energies by +0.01 eV at +1 and +0.07 eV at 0. DD-RSH-CAM wasn't run in that cell, and its energies at those charges are given the same changes. Any other charge takes the change of the nearest one that was repeated without a trapped carrier. Where its own hole is spread and not trapped, that state takes the change of the one without it.", "No negative state was found to be stable in the gap (though the crossing (0/−1) lies only 0.42 eV inside the conduction band).", "Counting from the valence-band top, the study from r²SCAN's energies, in HSE06's gap of 5.2 eV, has (+1/0) at 0.41 eV. That puts (+1/0) 4.82 eV below HSE06's conduction-band bottom. That study's energy at a charge of +1 isn't plain r²SCAN's, whose self-interaction tends to spread a carrier. The trapped hole's energy is taken from its orbital, as calculated in the same structure without that carrier.", "At a charge of 0, it has 4 N at 2.15 to 2.21 Å, where Al had 4 N at 1.90 Å. At a charge of +1, with one unpaired electron and 66% of the atoms' spin on one N, it has 4 N at 2.13 to 2.21 Å, where Al had 4 N at 1.90 Å.", "The defect's own relaxation in DD-RSH-CAM gained 0.19 eV at +1, 0.02 eV at 0, 0.03 eV at −1 and 0.03 eV at −2. With self-interaction taken out, the study in r²SCAN traps a hole 0.41 eV from the valence-band top, at a charge of +1. Methods can differ by half an eV or more on such a carrier, even on one structure.", "Of that relaxation, 0.21 eV is the correction for the cell's size, mostly for the ions' polarisation beyond it. The motion and its forces are only those within the cell. By the forces that set off that motion, the phonons' mean energy is 71 meV, and so the Huang–Rhys factor is 10. That makes the band 0.53 eV wide at half its height in the cold, and 0.57 eV at 300 K. The two states' parabolas cross 7.2 eV up, which is the classical barrier to capture without light. Any error in DD-RSH-CAM's gap passes into these energies. Stiff modes rule the phonons' mean energy, so the Huang–Rhys factor is a lower bound. This hybrid's light, as it's calculated here, wasn't checked against measurement.", "The search stops at a charge of +1, though the defect may have more electrons to lose. So a level may be missing where the Fermi level is low. Runs beyond it were made, but some didn't settle or moved atoms too far out for this cell.", "The levels on the other sites are only for information, and are from r²SCAN's energies in the first supercell, counted from HSE06's valence-band top. On Al5 it costs 0.02 eV more in mid-gap, and has (+1/0) at 0.41 eV. On Al4 it costs 0.10 eV more in mid-gap, and has (+1/0) at 0.40 eV.", "The search can miss holes that are trapped on separate anions, and the hybrid was given a further start for them only where its notes say so, on one choice of atoms. So a state with several holes may lie lower than any here, by some tenths of an eV or more, which would move or add levels on the valence band's side.", "Only the nearest neighbours are listed, so longer bonds may be left out."]}, "run_times": ["HSE06 single point, with a search for lower states, in our DFT code (64 atoms): 99 s on 8 vCPUs (AMD EPYC).", "HSE06 relaxation, with a search for lower states, in our DFT code, 6 runs (64 atoms): 53 to 730 s each on 8 vCPUs (AMD EPYC, Intel Xeon).", "HSE06 band edges of the host in our DFT code (16 atoms): 16 s on 16 vCPUs (AMD EPYC).", "HSE06 relaxation of the host's own cell in our DFT code (16 atoms): 155 s on 8 vCPUs (Intel Xeon).", "HSE06 band edges of the host in our DFT code (16 atoms): 84 s on 8 vCPUs (Intel Xeon).", "DD-RSH-CAM single point, with a search for lower states, in our DFT code, 2 runs (64 atoms): 88 to 124 s each on 8 vCPUs (AMD EPYC).", "DD-RSH-CAM relaxation, with a search for lower states, in our DFT code, 6 runs (64 atoms): 70 to 819 s each on 8 vCPUs (AMD EPYC, Intel Xeon).", "DD-RSH-CAM band edges of the host in our DFT code (16 atoms): 28 s on 16 vCPUs (AMD EPYC).", "DD-RSH-CAM relaxation of the host's own cell in our DFT code (16 atoms): 94 s on 8 vCPUs (AMD EPYC).", "DD-RSH-CAM band edges of the host in our DFT code (16 atoms): 79 s on 8 vCPUs (AMD EPYC).", "r²SCAN single point, with a search for lower states, in our DFT code, 3 runs (64 atoms): 20 to 51 s each on 8 vCPUs (AMD EPYC, Intel Xeon).", "r²SCAN single point of a reference in our DFT code, 2 runs (1 to 2 atoms): 3 to 10 s each on 8 vCPUs (AMD EPYC, Intel Xeon)."]}